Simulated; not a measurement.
{"reaction": "S(OtBu)2 → S(OtBu) + OtBu", "what": "Loss of OtBu from bis(tert-butoxo)sulfur as a radical, in the gas", "ligands": {"OtBu": "tert-butoxo"}, "about": "Each species is calculated as one uncharged molecule in vacuum, in its lowest form found, whatever its form in a real solid, liquid or vapour. Molecules are chosen to fill series, and some have never been made.", "series": ["Loss of OtBu from M(OtBu)2 as a radical, in the gas", "Loss of X from SX2 as a radical, in the gas"], "method": {"program": "The DFT code, in Gaussian basis sets, with all electrons and scalar relativity (X2C).", "structures": "Shapes, conformers and spins were searched with the learned potential OrbMol-v2. The lowest few of each spin were then relaxed in PBE0-D3(BJ), which also gave the harmonic vibrations. That used x2c-TZVPPall on C and H, and the energies' basis on other atoms.", "energies": "Single points on those structures, each with a search for lower electronic states, in x2c-TZVPPall (quadruple zeta from K on) with added diffuse functions, and with no counterpoise correction. Open shells are unrestricted, and so is a singlet where that lowers it. Each species has the spin that is lowest in ωB97M-V, which is the main method. ωB97M(2) is a double hybrid.", "CCSD(T)": "On restricted Hartree–Fock orbitals, in x2c-TZVPPall, plus MP2's change on going to x2c-QZVPPall with added diffuse functions. Hf to Hg instead have cc-pwCVTZ-PP and cc-pwCVQZ-PP, with core potentials. The valence is correlated, with any shells just under it, and the rest is frozen. It isn't extrapolated to a complete basis.", "thermal_terms": "An ideal gas at 1 bar, of rigid rotors with PBE0-D3(BJ)'s unscaled harmonic vibrations. The entropy of modes under about 100 cm⁻¹ is damped by Grimme's formula. Only one conformer counts, so entropies and free energies of floppy molecules are rough. All the methods share these terms, and the spin–orbit shift.", "charges_and_bond_orders": "Intrinsic charges and spin populations come from the DFT code's own form of intrinsic atomic orbitals, and bond orders are Wiberg–Mayer indices in similar orbitals.", "spin_orbit_coupling": "Only degenerate radicals' first-order lowering is counted, from their PBE0 orbitals, or for a free atom from the DFT code's built-in PBE atom."}, "check_against_measurements": "This reaction counts as unchecked, as the check had too few cases like it. On 36 measured main-group bond enthalpies (nearly all to H, halogens or alkyls, and none of them to Ga or In), ωB97M-V is off by a mean of 10 kJ/mol (3.1%), and passes the marks that were set beforehand.", "check_of_the_search": "Of 139 random reactions that were searched again, with 2.5 times the effort and other random starts, 0 of 263 species and 2 of 32 saddles came out over 4 kJ/mol lower. The largest fall in a barrier was 41 kJ/mol (13%). The reaction enthalpies moved by a mean of 0.1 kJ/mol (0.04%). That leaves out 1 whose repeat hadn't ended.", "products_less_reactants": {"enthalpy_at_298_K_kJ_per_mol": {"ωB97M-V": 271.7, "PBE0-D3(BJ)": 255.7, "r²SCAN-D4": 250.3, "ωB97M(2)": 275.4, "CCSD(T)": 274.0}, "agreement": "The 5 values agree on its sign. They span 25 kJ/mol, or 9% of ωB97M-V's.", "its_parts_kJ_per_mol": {"ωB97M-V electronic energy": 282.6, "spin–orbit shift": -0.8, "PBE0-D3(BJ) zero-point energy": -12.4, "heating to 298 K": 2.2}, "PBE0-D3(BJ)_entropy_at_298_K_J_per_mol_K": 202, "ωB97M-V_Gibbs_energy_at_1_bar_kJ_per_mol": {"298 K": 212, "500 K": 168, "700 K": 126}, "D3(BJ)_dispersion's_part_of_PBE0's_value_kJ_per_mol": 16.0}, "the_broken_bond_in_PBE0-D3(BJ)": {"ligand": "OtBu", "distances_Å": {"S–O": 1.627}, "bond_order": 0.91, "relaxed_force_constant_N_per_m": 398, "ligand's_intrinsic_charge_e": -0.3, "ligand's_Bader_charge_e": -0.57, "electronic_energy_to_part_the_unrelaxed_fragments_kJ_per_mol": 277, "their_relaxation_afterwards_kJ_per_mol": {"the rest": -1, "the ligand": -10}}, "ceilings_on_the_rate": {"method": "A rough ceiling, as no path was searched: the equilibrium constant, times the rate at which the two products would rejoin if every collision of hard spheres 5 Å across did so, and at most kT/h. A barrier to rejoining, a change of spin or the need to line up makes the real rate lower, perhaps by powers of ten. It's the forward rate alone, in the high-pressure limit, so a small molecule at a reactor's pressure can be far slower, and a surface far faster. The rates aren't checked against measurements, and an error of 10 kJ/mol changes one 8-fold at 300 °C. The methods share their entropies, whose error can be tenfold too, and isn't in the spread.", "200 °C": {"log10_of_the_rate_per_s": {"ωB97M-V": -9.5, "PBE0-D3(BJ)": -7.7, "r²SCAN-D4": -7.1, "ωB97M(2)": -9.9, "CCSD(T)": -9.7}, "spread_across_methods_in_powers_of_ten": 2.8, "in_ωB97M-V": {"set_by": "the products' parting", "ΔH_kJ_per_mol": 270, "log10_of_the_prefactor_of_exp(−ΔH/RT)_per_s": 20.4}}, "300 °C": {"log10_of_the_rate_per_s": {"ωB97M-V": -4.2, "PBE0-D3(BJ)": -2.7, "r²SCAN-D4": -2.2, "ωB97M(2)": -4.5, "CCSD(T)": -4.4}, "spread_across_methods_in_powers_of_ten": 2.3, "in_ωB97M-V": {"set_by": "the products' parting", "ΔH_kJ_per_mol": 269, "log10_of_the_prefactor_of_exp(−ΔH/RT)_per_s": 20.4}}, "400 °C": {"log10_of_the_rate_per_s": {"ωB97M-V": -0.5, "PBE0-D3(BJ)": 0.7, "r²SCAN-D4": 1.2, "ωB97M(2)": -0.8, "CCSD(T)": -0.7}, "spread_across_methods_in_powers_of_ten": 2.0, "in_ωB97M-V": {"set_by": "the products' parting", "ΔH_kJ_per_mol": 268, "log10_of_the_prefactor_of_exp(−ΔH/RT)_per_s": 20.3}}}, "species": [{"species": "S(OtBu)2", "name": "bis(tert-butoxo)sulfur", "formula": "C8H18O2S", "spin": "singlet", "starts_relaxed": {"by the learned potential": 32, "by DFT, until clearly higher": 1}, "in_PBE0-D3(BJ)": {"bonds_to_the_centre": [{"ligand": "OtBu", "count": 2, "distances_Å": {"S–O": 1.627}, "bond_order": 0.91, "relaxed_force_constant_N_per_m": 398, "ligand's_intrinsic_charge_e": -0.3}], "angles_degrees": {"O–S–O": [105]}, "centre's_charge_e": {"intrinsic": 0.61, "Bader": 1.14}, "dipole_moment_D": 1.15, "highest_filled_level_eV": -6.01, "orbital_gap_eV": 5.81, "zero_point_energy_kJ_per_mol": 664.4, "entropy_at_298_K_J_per_mol_K": 478, "strongest_harmonic_infrared_bands_[cm⁻¹,km/mol]": [[826, 102], [877, 259], [1201, 133], [1392, 109], [3142, 114]], "atoms_Å": "S 0.000 0.000 0.000; C -2.038 2.334 0.276; C -0.640 2.575 -0.262; C 0.306 3.018 0.837; C -0.657 3.567 -1.408; O -0.117 1.359 -0.886; H -2.436 3.262 0.690; H -2.703 1.991 -0.517; H -2.027 1.582 1.066; H 0.359 2.265 1.624; H -0.044 3.951 1.281; H 1.308 3.179 0.435; H 0.346 3.694 -1.816; H -1.017 4.537 -1.060; H -1.314 3.217 -2.205; C -3.138 -2.027 -1.086; C -1.686 -1.631 -1.266; C -1.474 -0.910 -2.584; C -0.768 -2.832 -1.139; O -1.450 -0.723 -0.143; H -3.782 -1.149 -1.144; H -3.436 -2.730 -1.865; H -3.286 -2.501 -0.115; H -1.706 -1.582 -3.412; H -2.120 -0.035 -2.653; H -0.439 -0.582 -2.686; H 0.276 -2.524 -1.205; H -0.928 -3.334 -0.184; H -0.966 -3.543 -1.943"}}, {"species": "S(OtBu)", "name": "(tert-butoxo)sulfur", "formula": "C4H9OS", "spin": "doublet", "⟨S²⟩_in_ωB97M-V": 0.753, "starts_relaxed": {"by the learned potential": 24, "by DFT, until clearly higher": 1}, "in_PBE0-D3(BJ)": {"bonds_to_the_centre": [{"ligand": "OtBu", "count": 1, "distances_Å": {"S–O": 1.608}, "bond_order": 1.18, "relaxed_force_constant_N_per_m": 497, "ligand's_intrinsic_charge_e": -0.18}], "centre's_charge_e": {"intrinsic": 0.18, "Bader": 0.49}, "centre's_intrinsic_spin_population": 0.79, "dipole_moment_D": 2.51, "highest_filled_level_eV": -6.33, "orbital_gap_eV": 3.23, "zero_point_energy_kJ_per_mol": 330.8, "entropy_at_298_K_J_per_mol_K": 358, "strongest_harmonic_infrared_bands_[cm⁻¹,km/mol]": [[951, 77], [1194, 59], [1391, 57], [3057, 33], [3143, 43]], "atoms_Å": "S 0.000 0.000 0.000; C -1.443 1.960 1.955; C -1.800 0.489 1.907; C -1.024 -0.314 2.930; C -3.294 0.271 2.039; O -1.507 -0.032 0.562; H -0.374 2.100 1.788; H -1.695 2.370 2.934; H -1.994 2.515 1.194; H 0.049 -0.197 2.773; H -1.277 -1.373 2.859; H -1.266 0.034 3.935; H -3.535 -0.789 1.949; H -3.637 0.624 3.012; H -3.830 0.816 1.262"}}, {"species": "OtBu", "name": "tert-butoxyl radical", "formula": "C4H9O", "smiles": "CC(C)(C)[O]", "spin": "doublet", "⟨S²⟩_in_ωB97M-V": 0.754}], "run_times": ["search over shapes, conformers and spins, with the learned potential OrbMol-v2, 3 runs (14 to 29 atoms): 17 to 129 s each on 4 vCPUs (AMD EPYC, Intel Xeon).", "PBE0-D3(BJ) relaxations and vibrations, in the DFT code (29 atoms): 90 s on 16 vCPUs (AMD EPYC).", "single points in four functionals, with PBE0's charges and bond orders, in the DFT code (29 atoms): 131 s on 16 vCPUs (AMD EPYC).", "PBE0-D3(BJ) relaxations and vibrations, in the DFT code, 2 runs (14 to 15 atoms): 50 to 209 s each on 4 vCPUs (AMD EPYC).", "single points in four functionals, with PBE0's charges and bond orders, in the DFT code, 2 runs (14 to 15 atoms): 85 to 197 s each on 4 vCPUs (AMD EPYC).", "CCSD(T) in a triple-zeta basis, and MP2 in a quadruple-zeta one, in the DFT code (29 atoms): 42 s on one H200.", "CCSD(T) in a triple-zeta basis, and MP2 in a quadruple-zeta one, in the DFT code, 2 runs (14 to 15 atoms): 158 to 458 s each on 16 vCPUs (AMD EPYC).", "PBE0-D3(BJ) single points of the two unrelaxed fragments, in the DFT code (15 atoms): 9 s on 8 vCPUs (AMD EPYC)."]}